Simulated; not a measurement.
{"formula": "NbP2O7", "space_group": "Pca2_1", "property": "magnetic ground state among collinear orders", "method": {"name": "r²SCAN", "program": "dft", "known_error": "On insulators without a U in our tests, it told rightly whether a magnet has a net moment or is an antiferromagnet in 124 of 135, missed measured ordered moments by 0.4 μB on average, and gave an order to 9 of 22 that really have none. Its competing phases and elements may have used any of our builds. Put on one zero, their energies agreed within 0.13 meV per atom in nine of ten, but about one magnetic run in fifty ended in another state."}, "notes": ["The moments are spins alone, and a site's is that within a sphere whose radius is about 0.4 of its atom's shortest bond. That holds only a third to three quarters of a 4d or 5d ion's spin."], "caution": "Some of these results are doubtful; see the notes after them.", "values": {"magnetic_order": "ferromagnetic", "kind_of_order_is_decided_in_this_method": false, "net_moment_μB_per_formula_unit": 1.0, "magnetisation_T": 0.08, "site_moments_μB": {"Nb": 0.48}, "list_of_orders_from_another_structure_or_filling": [{"order": "spins opposed in 1/3 of the Nb–Nb pairs at 5.91 Å", "energy_meV_per_magnetic_atom": -30}, {"order": "spins opposed in 2/3 of the Nb–Nb pairs at 5.91 Å", "energy_meV_per_magnetic_atom": -27}, {"order": "spins opposed in half of the Nb–Nb pairs at 5.91 Å", "energy_meV_per_magnetic_atom": -27}, {"order": "parallel spins", "energy_meV_per_magnetic_atom": 0}]}, "structure": {"cell": {"a": 8.377, "b": 8.246, "c": 8.412}, "sites": [["Nb", "4a", 0.0078, 0.2471, 0], ["P", "4a", 0.0993, 0.3609, 0.3898], ["P", "4a", 0.1147, 0.8531, 0.1071], ["O", "4a", 0.0344, 0.7386, 0.9792], ["O", "4a", 0.0419, 0.8242, 0.2675], ["O", "4a", 0.0656, 0.3428, 0.2155], ["O", "4a", 0.0753, 0.5368, 0.4411], ["O", "4a", 0.0801, 0.0265, 0.0518], ["O", "4a", 0.2102, 0.815, 0.5976], ["O", "4a", 0.2392, 0.2988, 0.9359]], "relaxed_in": "r²SCAN", "starting_structure": "a calculated one from the Materials Project"}, "ground_state": {"method": "r²SCAN", "program": "dft", "energy_above_hull_meV_per_atom": 31}, "notes_on_the_results": {"notes": ["By their coarse meshes of k-points, the list's energies can be several meV off.", "The crystal's relaxation began in space group Pa-3 with 40 atoms in the primitive cell, and didn't keep that symmetry.", "Another structure of this formula, one built by analogy with a form of VP₂O₇, in space group P2_1, lies 15 meV per atom below the crystal.", "The magnetic order is undecided, since an order that lay near or below parallel spins in rougher runs has no final run on this structure. The values are for the lowest that has one.", "This is the lowest state found from nine collinear starts. The list's distances and energies, per Nb, are from rougher runs with fewer k-points, on the structure to which parallel spins first relaxed. With the two compared states relaxed and with the full k-points, the best other state lies 3.5 meV per Nb higher. The list leaves out the state without moments, which lies at +242. In the list, the state at 0 is a metal.", "Parallel spins gain 119 meV per Nb on leaving the crystal's symmetry, under which the electrons share a degenerate level's orbitals equally. That comes from filling some of those orbitals rather than others, together with the distortion, and mostly from the filling if the atoms hardly move.", "Another order, which lay 27 meV per Nb below parallel spins in the rougher runs, has no final run on this state's structure. So their lead may be smaller.", "The list is from before parallel spins gained 119 meV per Nb, so its differences hold much of that gain, and aren't couplings of the spins.", "Without a U, the gap in r²SCAN of a compound with moments on an open d shell can be several times too narrow."]}}